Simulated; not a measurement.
{"series": "Se replaced by O, on a monolayer of MoSe₂", "what_changes": "the coverage", "about": "These values are gathered from the members' own records, and the series may have further members that aren't given here. A pair of members is compared in the methods that have both. The methods disagree on it if two put it in opposite orders, each by more than any stated margin, and it's otherwise too close to tell if one is within that margin. Signs are counted likewise. A percentage is null where the mean size is within the margin. Agreement between methods doesn't show that they're right.", "quantities": [{"quantity": "the mean energy of Se(surface) + H₂O(g) → O(surface) + H₂Se(g), in eV", "methods_and_checks": ["r²SCAN+rVV10, on the lowest structures that a search on learned potentials and DFT's relaxations found. A mean or a change counts from the starting surface. RPBE, rev-vdW-DF2 and HSE06 are single points on the r²SCAN+rVV10 structures and lattice, and of those only rev-vdW-DF2 has dispersion. The cell keeps the untreated lattice, so a modified layer can be strained. Energies have no zero-point, thermal or spin–orbit terms, and none is a barrier. These values haven't been checked against measurements."], "members": [{"member": "0.7 per nm², or 1/16 for each (1×1) cell of the unreconstructed face", "note": "The added atoms lie on the surface, and break none of its back bonds.", "r²SCAN+rVV10": 1.52, "RPBE": 1.23, "rev-vdW-DF2": 1.45, "HSE06": 1.84}, {"member": "2.6 per nm², or 1/4 for each (1×1) cell of the unreconstructed face", "note": "The added atoms lie on the surface, and break none of its back bonds.", "r²SCAN+rVV10": 1.6, "RPBE": 1.3, "rev-vdW-DF2": 1.52, "HSE06": 1.92}, {"member": "5.3 per nm², or 1/2 for each (1×1) cell of the unreconstructed face", "note": "The added atoms lie on the surface, and break none of its back bonds.", "r²SCAN+rVV10": 1.75, "RPBE": 1.44, "rev-vdW-DF2": 1.65, "HSE06": 2.06}, {"member": "7.9 per nm², or 3/4 for each (1×1) cell of the unreconstructed face", "note": "The added atoms lie on the surface, and break none of its back bonds.", "r²SCAN+rVV10": 1.92, "RPBE": 1.59, "rev-vdW-DF2": 1.8, "HSE06": 2.21}], "agreement": {"margin": 0.03, "all methods": {"on_each_member's_sign": {"agree": 4, "disagree": 0}, "on_each_pair's_order": {"agree": 6, "disagree": 0}}, "RPBE against r²SCAN+rVV10": {"on_each_member's_sign": {"agree": 4, "disagree": 0}, "on_each_pair's_order": {"agree": 6, "disagree": 0}, "mean_difference": -0.307, "mean_absolute_difference_as_percent_of_the_mean_size": 18.1, "mean_absolute_difference_in_changes_between_members_as_percent_of_their_mean_size": 9.6}, "rev-vdW-DF2 against r²SCAN+rVV10": {"on_each_member's_sign": {"agree": 4, "disagree": 0}, "on_each_pair's_order": {"agree": 6, "disagree": 0}, "mean_difference": -0.0925, "mean_absolute_difference_as_percent_of_the_mean_size": 5.4, "mean_absolute_difference_in_changes_between_members_as_percent_of_their_mean_size": 12.6}, "HSE06 against r²SCAN+rVV10": {"on_each_member's_sign": {"agree": 4, "disagree": 0}, "on_each_pair's_order": {"agree": 6, "disagree": 0}, "mean_difference": 0.31, "mean_absolute_difference_as_percent_of_the_mean_size": 18.3, "mean_absolute_difference_in_changes_between_members_as_percent_of_their_mean_size": 7.4}}}, {"quantity": "the rise of the vacuum level over the slab's inside, in eV", "methods_and_checks": ["r²SCAN+rVV10, on the lowest structures that a search on learned potentials and DFT's relaxations found. A mean or a change counts from the starting surface. RPBE, rev-vdW-DF2 and HSE06 are single points on the r²SCAN+rVV10 structures and lattice, and of those only rev-vdW-DF2 has dispersion. The cell keeps the untreated lattice, so a modified layer can be strained. Energies have no zero-point, thermal or spin–orbit terms, and none is a barrier. These values haven't been checked against measurements."], "members": [{"member": "0.7 per nm², or 1/16 for each (1×1) cell of the unreconstructed face", "r²SCAN+rVV10": 0.08, "RPBE": 0.08, "rev-vdW-DF2": 0.08, "HSE06": 0.09}, {"member": "2.6 per nm², or 1/4 for each (1×1) cell of the unreconstructed face", "r²SCAN+rVV10": 0.36, "RPBE": 0.35, "rev-vdW-DF2": 0.34, "HSE06": 0.39}, {"member": "5.3 per nm², or 1/2 for each (1×1) cell of the unreconstructed face", "r²SCAN+rVV10": 0.78, "RPBE": 0.76, "rev-vdW-DF2": 0.75, "HSE06": 0.85}, {"member": "7.9 per nm², or 3/4 for each (1×1) cell of the unreconstructed face", "r²SCAN+rVV10": 1.25, "RPBE": 1.21, "rev-vdW-DF2": 1.22, "HSE06": 1.36}], "agreement": {"margin": 0.03, "all methods": {"on_each_member's_sign": {"agree": 4, "disagree": 0}, "on_each_pair's_order": {"agree": 6, "disagree": 0}}, "RPBE against r²SCAN+rVV10": {"on_each_member's_sign": {"agree": 4, "disagree": 0}, "on_each_pair's_order": {"agree": 6, "disagree": 0}, "mean_difference": -0.0175, "mean_absolute_difference_as_percent_of_the_mean_size": 2.8, "mean_absolute_difference_in_changes_between_members_as_percent_of_their_mean_size": 3.3}, "rev-vdW-DF2 against r²SCAN+rVV10": {"on_each_member's_sign": {"agree": 4, "disagree": 0}, "on_each_pair's_order": {"agree": 6, "disagree": 0}, "mean_difference": -0.02, "mean_absolute_difference_as_percent_of_the_mean_size": 3.2, "mean_absolute_difference_in_changes_between_members_as_percent_of_their_mean_size": 2.5}, "HSE06 against r²SCAN+rVV10": {"on_each_member's_sign": {"agree": 4, "disagree": 0}, "on_each_pair's_order": {"agree": 6, "disagree": 0}, "mean_difference": 0.055, "mean_absolute_difference_as_percent_of_the_mean_size": 8.9, "mean_absolute_difference_in_changes_between_members_as_percent_of_their_mean_size": 8.7}}}, {"quantity": "the energy to take off SeO₂(g), in eV", "methods_and_checks": ["r²SCAN+rVV10. Each value is one local removal from the lowest structure that a search found, with ligands from within 5 Å. What stays behind was only relaxed, so a value is an upper bound, and can jump by several eV between members with the atom that was within reach and how well its hole heals. All the methods share those structures, so their agreement doesn't make such a jump a trend in etching. None has been checked against a measurement. RPBE, rev-vdW-DF2 and HSE06 are single points on the r²SCAN+rVV10 structures and lattice, and of those only rev-vdW-DF2 has dispersion. The cell keeps the untreated lattice, so a modified layer can be strained. Energies have no zero-point, thermal or spin–orbit terms, and none is a barrier."], "members": [{"member": "2.6 per nm², or 1/4 for each (1×1) cell of the unreconstructed face", "note": "Bonds cut: 6 Mo–O and 3 Mo–Se. It had none of its 2 ligands, and took 2 from other atoms.", "r²SCAN+rVV10": 10.75, "RPBE": 8.44, "rev-vdW-DF2": 10.17, "HSE06": 10.06}, {"member": "5.3 per nm², or 1/2 for each (1×1) cell of the unreconstructed face", "note": "Bonds cut: 3 Mo–Se and 6 Mo–O. It had none of its 2 ligands, and took 2 from other atoms.", "r²SCAN+rVV10": 10.77, "RPBE": 8.64, "rev-vdW-DF2": 10.22, "HSE06": 9.97}, {"member": "7.9 per nm², or 3/4 for each (1×1) cell of the unreconstructed face", "note": "Bonds cut: 3 Mo–Se and 6 Mo–O. It had none of its 2 ligands, and took 2 from other atoms.", "r²SCAN+rVV10": 10.29, "RPBE": 8.45, "rev-vdW-DF2": 9.83, "HSE06": 9.15}], "agreement": {"margin": 0.03, "all methods": {"on_each_member's_sign": {"agree": 3, "disagree": 0}, "on_each_pair's_order": {"agree": 1, "disagree": 1, "too_close_to_tell": 1}}, "RPBE against r²SCAN+rVV10": {"on_each_member's_sign": {"agree": 3, "disagree": 0}, "on_each_pair's_order": {"agree": 1, "disagree": 0, "too_close_to_tell": 2}, "mean_difference": -2.09, "mean_absolute_difference_as_percent_of_the_mean_size": 19.7, "mean_absolute_difference_in_changes_between_members_as_percent_of_their_mean_size": 97.9}, "rev-vdW-DF2 against r²SCAN+rVV10": {"on_each_member's_sign": {"agree": 3, "disagree": 0}, "on_each_pair's_order": {"agree": 2, "disagree": 0, "too_close_to_tell": 1}, "mean_difference": -0.53, "mean_absolute_difference_as_percent_of_the_mean_size": 5.0, "mean_absolute_difference_in_changes_between_members_as_percent_of_their_mean_size": 25.0}, "HSE06 against r²SCAN+rVV10": {"on_each_member's_sign": {"agree": 3, "disagree": 0}, "on_each_pair's_order": {"agree": 2, "disagree": 0, "too_close_to_tell": 1}, "mean_difference": -0.877, "mean_absolute_difference_as_percent_of_the_mean_size": 8.3, "mean_absolute_difference_in_changes_between_members_as_percent_of_their_mean_size": 93.7}}}, {"quantity": "the energy to take off MoO₃(g), in eV", "methods_and_checks": ["r²SCAN+rVV10. Each value is one local removal from the lowest structure that a search found, with ligands from within 5 Å. What stays behind was only relaxed, so a value is an upper bound, and can jump by several eV between members with the atom that was within reach and how well its hole heals. All the methods share those structures, so their agreement doesn't make such a jump a trend in etching. None has been checked against a measurement. RPBE, rev-vdW-DF2 and HSE06 are single points on the r²SCAN+rVV10 structures and lattice, and of those only rev-vdW-DF2 has dispersion. The cell keeps the untreated lattice, so a modified layer can be strained. Energies have no zero-point, thermal or spin–orbit terms, and none is a barrier."], "members": [{"member": "5.3 per nm², or 1/2 for each (1×1) cell of the unreconstructed face", "note": "Bonds cut: 4 Mo–Se and 7 Mo–O. It had 2 of its 3 ligands, and took 1 from other atoms. Its own record lists a doubt.", "r²SCAN+rVV10": 10.97, "RPBE": 8.58, "rev-vdW-DF2": 10.63, "HSE06": 9.76}, {"member": "7.9 per nm², or 3/4 for each (1×1) cell of the unreconstructed face", "note": "Bonds cut: 6 Mo–O and 3 Mo–Se. It had 3 of its 3 ligands already. Its own record lists a doubt.", "r²SCAN+rVV10": 8.93, "RPBE": 7.02, "rev-vdW-DF2": 8.92, "HSE06": 7.45}], "agreement": {"margin": 0.03, "all methods": {"on_each_member's_sign": {"agree": 2, "disagree": 0}, "on_each_pair's_order": {"agree": 1, "disagree": 0}}, "RPBE against r²SCAN+rVV10": {"on_each_member's_sign": {"agree": 2, "disagree": 0}, "on_each_pair's_order": {"agree": 1, "disagree": 0}, "mean_difference": -2.15, "mean_absolute_difference_as_percent_of_the_mean_size": 21.6, "mean_absolute_difference_in_changes_between_members_as_percent_of_their_mean_size": 23.5}, "rev-vdW-DF2 against r²SCAN+rVV10": {"on_each_member's_sign": {"agree": 2, "disagree": 0}, "on_each_pair's_order": {"agree": 1, "disagree": 0}, "mean_difference": -0.175, "mean_absolute_difference_as_percent_of_the_mean_size": 1.8, "mean_absolute_difference_in_changes_between_members_as_percent_of_their_mean_size": 16.2}, "HSE06 against r²SCAN+rVV10": {"on_each_member's_sign": {"agree": 2, "disagree": 0}, "on_each_pair's_order": {"agree": 1, "disagree": 0}, "mean_difference": -1.35, "mean_absolute_difference_as_percent_of_the_mean_size": 13.5, "mean_absolute_difference_in_changes_between_members_as_percent_of_their_mean_size": 13.2}}}]}